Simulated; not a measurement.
{"formula": "La4Rh7As6", "space_group": "Im-3m", "property": "electric field gradients and quadrupole couplings", "method": {"name": "r²SCAN", "program": "dft", "known_error": "In our tests on 74 crystals, 83 quadrupole couplings of various elements lay typically 10% from the measured ones, and within 25% four times in five, though small ones can be far off."}, "notes": ["The gradients are for atoms at rest. Vzz is the tensor's principal value of largest size. A coupling is the size of eQVzz/h, for the isotope's tabulated quadrupole moment Q (Stone, IAEA, INDC(NDS)-0833, 2021). A site's number counts its element's sites in the structure's order."], "caution": "Some of these results are doubtful; see the notes after them.", "values": {"sites": {"La": {"Vzz_1e21_V_per_m2": 15.9, "asymmetry": 0.0, "isotope": "139La", "quadrupole_coupling_size_MHz": 79.1, "highest_NQR_line_MHz": 16.9}, "Rh1": {"Vzz_1e21_V_per_m2": 0.0}, "Rh2": {"Vzz_1e21_V_per_m2": -2.08, "asymmetry": 0.0}, "As": {"Vzz_1e21_V_per_m2": 8.14, "asymmetry": 0.0, "Vzz_axis": "along ⟨100⟩ (towards a neighbouring Rh)", "isotope": "75As", "quadrupole_coupling_size_MHz": 61.2, "highest_NQR_line_MHz": 30.6}}}, "structure": {"cell": {"a": 8.622}, "sites": [["La", "8c", 0.25, 0.25, 0.25], ["Rh", "2a", 0, 0, 0], ["Rh", "12d", 0.25, 0, 0.5], ["As", "12e", 0.3279, 0, 0]], "relaxed_in": "r²SCAN", "starting_structure": "a guess, made by putting other elements into a known structure and scaling its cell"}, "ground_state": {"method": "r²SCAN", "program": "dft", "energy_above_hull_meV_per_atom": 93, "magnetic_order": "none"}, "notes_on_the_results": {"notes": ["Among the atoms of As, Vzz lies along 3 different directions.", "By Löwdin's projections, As's p orbital along the axis of Vzz holds 1.15 electrons, and the two across it 1.21 each on average. These counts move charge from anions to cations, so they compare only between sites with like neighbours, and to about 0.03 electron. In our tests an imbalance of under 0.2 electron followed the gradient poorly.", "At La and Rh2, a coarser mesh of k-points may change the gradient by up to a quarter, or by 0.04 × 10²¹ V/m² where it is small."]}, "run_times": {"this_property": ["r²SCAN single point with electric field gradients (17 atoms, 9×9×9 k-mesh): 20 s on 16 vCPUs (Intel Xeon).", "r²SCAN single point with electric field gradients (17 atoms, 7×7×7 k-mesh): 41 s on 4 vCPUs (Intel Xeon).", "r²SCAN single point (17 atoms, 7×7×7 k-mesh): 57 s on 4 vCPUs (Intel Xeon).", "Together these used 12 vCPU-minutes."]}}